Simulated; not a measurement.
{"formula": "PbTc(PO4)2", "space_group": "C2/m", "property": "relaxed structure and formation energy", "method": {"name": "r²SCAN", "program": "dft", "known_error": "On oxides and halides in our tests, it missed measured formation enthalpies by 0.07 eV per atom and volumes by 1% on average. Its competing phases and elements may have used any of our builds. Put on one zero, their energies agreed within 0.13 meV per atom in nine of ten, but about one magnetic run in fifty ended in another state."}, "notes": ["A learned potential took the relaxation's first steps, and DFT finished it. No distortion of lower symmetry was looked for, except any that an order of spins or orbitals brings, so the crystal may be unstable against one.", "The values with spin–orbit coupling rest on a further run, with no atom moved and the spins started along c. All the others leave it out. In our tests on four compounds of Pb, formation energies lay 0.12 eV per atom below measured enthalpies on average without the coupling, and 0.03 below with it.", "The hull is built from a list of measured and predicted phases of these elements, in the same method. Most of those were relaxed by a learned potential and then loosely by DFT, which in a few left the potential's cell as it was.", "In our tests the cohesive energies of 22 transition metals missed by 0.4 eV per atom on average, and a compound carries its elements' errors in proportion.", "Without spin–orbit coupling, which lowers free atoms of Tl, Pb, Bi and Po, the cohesive energy is too high.", "The density takes Tc's mass number as 98.", "A label such as O1 counts that element's sites, in the structure's order.", "Through its 6 O, Pb shares edges with 2 Tc, and corners with 6 P. Through its 6 O, Tc shares edges with 2 Pb, and corners with 6 P. Through its 4 O, P shares corners with 3 Pb and 3 Tc.", "The formation energy is relative to fcc Pb, hcp Tc, black P (measured enthalpies usually start from red P or else from white P, which lies higher) and O₂ molecules.", "Our list of phases has no other structure of this formula, so none was compared.", "Technetium has no stable isotope, so this crystal is radioactive.", "Its gap is called direct or indirect in the zone of the magnetic cell, which is twice as large as the crystal's primitive cell and folds its bands.", "r²SCAN can choose the wrong magnetic order, or give one to a crystal that really has none."], "caution": "Some of these results are doubtful; see the notes after them.", "values": {"formation_energy_eV_per_atom": -2.094, "energy_above_hull_meV_per_atom": 0, "cohesive_energy_eV_per_atom": 5.31, "band_gap_eV": 1.89, "gap_is_direct": false, "least_direct_gap_eV": 1.95, "density_g_per_cm3": 5.17, "volume_Å3_per_atom": 13.25, "magnetic_order": "antiferromagnetic", "kind_of_order_is_decided_in_this_method": true, "net_moment_μB_per_formula_unit": 0.0, "formation_energy_with_spin_orbit_eV_per_atom": -2.062, "band_gap_with_spin_orbit_eV": 1.86, "dimensions_of_bonding": 3, "is_polar": false, "nearest_neighbours_Å": {"P–O": 1.51, "Tc–O": 1.96, "Pb–O": 2.61}, "neighbours": {"Pb": "6 O (2 at 2.61 and 4 at 2.65 Å) [4 more O at 3.14 Å]", "Tc": "6 O (2 at 1.96 and 4 at 2.01 Å) [TcO₆ octahedron, angles 85 to 95°]", "P": "4 O (1 at 1.51, 1 at 1.53 and 2 at 1.56 Å)", "O1": "1 P at 1.53 Å and 1 Tc at 1.96 Å (P–O–Tc 142°)", "O2": "1 P at 1.51 Å and 1 Pb at 2.61 Å (P–O–Pb 130°)", "O3": "1 P at 1.56 Å, 1 Tc at 2.01 Å (P–O–Tc 134°) and 1 Pb at 2.65 Å"}, "shortest_distances_of_other_pairs_Å": {"Pb–Tc": 3.75}, "lowest_mixture_of_other_formulas": [{"formula": "Pb2P2O7", "space_group": "P-1", "share_of_atoms": 0.458, "formation_energy_eV_per_atom": -2.141, "structure_is_from": "the Materials Project"}, {"formula": "TcP2O7", "space_group": "P2_1", "share_of_atoms": 0.417, "formation_energy_eV_per_atom": -2.136, "structure_is_by_analogy": true}, {"formula": "TcO2", "space_group": "P2_1/c", "share_of_atoms": 0.125, "formation_energy_eV_per_atom": -1.667, "structure_is_from": "the Materials Project"}], "energy_above_that_mixture_meV_per_atom": -15}, "structure": {"cell": {"a": 8.107, "b": 5.237, "c": 7.5, "beta": 93.1}, "sites": [["Pb", "2a", 0, 0, 0], ["Tc", "2c", 0, 0, 0.5], ["P", "4i", 0.3664, 0, 0.7152], ["O", "4i", 0.239, 0, 0.5575], ["O", "4i", 0.303, 0, 0.9005], ["O", "8j", 0.0223, 0.2591, 0.3046]], "relaxed_in": "r²SCAN", "before_relaxation": {"source": "a calculated one from the Open Quantum Materials Database", "space_group": "C2/m", "cell": {"a": 8.043, "b": 5.24, "c": 7.43, "beta": 93.14}, "sites": [["Pb", "2a", 0, 0, 0], ["Tc", "2c", 0, 0, 0.5], ["P", "4i", 0.3681, 0, 0.7192], ["O", "4i", 0.2424, 0, 0.5558], ["O", "4i", 0.3028, 0, 0.9068], ["O", "8j", 0.0183, 0.259, 0.3001]]}}, "notes_on_the_results": {"notes": ["Without a U, the gap in r²SCAN of a compound with moments on an open d shell can be several times too narrow."]}, "run_times": {"relaxation_and_ground_state": ["The learned potential PET-MAD, first guess at the structure, which DFT may not use (12 atoms): 10 s on 4 vCPUs (AMD EPYC).", "r²SCAN single point, 8 runs: from 9 s (12 atoms, 64 k-points, light settings) to 19 s (24 atoms, 32 k-points, spin-polarised, light settings) on 4 vCPUs (Intel Xeon), summing to 2.0 min.", "r²SCAN single point, 3 runs (24 atoms, spin-polarised, light settings): from 7 s (36 k-points) to 17 s (32 k-points) on 16 vCPUs (Intel Xeon), summing to 33 s.", "r²SCAN relaxation, 3 runs (spin-polarised): from 13 s (12 atoms, 63 k-points, 9 steps) to 61 s (24 atoms, 128 k-points, 4 steps) on 16 vCPUs (Intel Xeon), summing to 95 s.", "r²SCAN single point with band energies, 4 runs (24 atoms, spin-polarised): from 7 s (24 k-points, bands at 14 k-points) to 43 s (128 k-points, bands at 45 k-points) on 16 vCPUs, summing to 1.8 min.", "r²SCAN+SOC single point with band energies (24 atoms, 24 k-points, bands at 14 k-points): 36 s on 16 vCPUs (Intel Xeon).", "Together these used 81 vCPU-minutes."]}}